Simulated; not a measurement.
{"formula": "Ca3Ir2Si4", "space_group": "C2/m", "property": "relaxed structure and formation energy", "method": {"name": "r²SCAN", "program": "dft", "known_error": "On alloys and other crystals with few anions or none in our tests, it missed measured formation enthalpies by 0.05 eV per atom and volumes by 1.5% on average. Its competing phases and elements may have used any of our builds. Put on one zero, their energies agreed within 0.13 meV per atom in nine of ten, but about one magnetic run in fifty ended in another state."}, "notes": ["A learned potential took the relaxation's first steps, and DFT finished it. No distortion of lower symmetry was looked for, except any that an order of spins or orbitals brings, so the crystal may be unstable against one.", "The values with spin–orbit coupling rest on a further run, with no atom moved. All the others leave it out.", "The hull is built from a list of measured and predicted phases of these elements, in the same method. Most of those were relaxed by a learned potential and then loosely by DFT, which in a few left the potential's cell as it was.", "In our tests the cohesive energies of 22 transition metals missed by 0.4 eV per atom on average, and a compound carries its elements' errors in proportion.", "The states at the Fermi level are averaged over about 0.1 eV.", "A label such as Ca1 counts that element's sites, in the structure's order.", "The formation energy is relative to fcc Ca, fcc Ir and diamond Si.", "Our list of phases has no other structure of this formula, so none was compared."], "values": {"formation_energy_eV_per_atom": -0.77, "energy_above_hull_meV_per_atom": 68, "cohesive_energy_eV_per_atom": 5.12, "band_gap_eV": 0.0, "states_at_fermi_level_per_eV_per_atom": 0.44, "unenhanced_sommerfeld_coefficient_mJ_per_K2_per_mol_of_atoms": 1.03, "density_g_per_cm3": 5.82, "volume_Å3_per_atom": 19.55, "magnetic_order": "none", "formation_energy_with_spin_orbit_eV_per_atom": -0.762, "band_gap_with_spin_orbit_eV": 0.0, "states_at_fermi_level_with_spin_orbit_per_eV_per_atom": 0.43, "dimensions_of_bonding": 3, "is_polar": false, "nearest_neighbours_Å": {"Ir–Si": 2.35, "Ca–Si": 3.0}, "neighbours": {"Ca1": "8 Si (2 at 3.15, 4 at 3.19 and 2 at 3.25 Å), 4 Ca at 3.67 Å and 4 Ir at 3.67 Å", "Ca2": "8 Si at 3.00 to 3.46 Å, 4 Ir (1 at 3.11, 2 at 3.15 and 1 at 3.22 Å) and 3 Ca (1 at 3.30 and 2 at 3.67 Å)", "Ir": "4 Si (2 at 2.35, 1 at 2.37 and 1 at 2.42 Å), 2 Ir at 3.07 Å and 4 Ca (1 at 3.11, 2 at 3.15 and 1 at 3.22 Å)", "Si1": "3 Ir (2 at 2.35 and 1 at 2.42 Å), 6 Ca at 3.09 to 3.46 Å and 1 Si at 3.20 Å", "Si2": "1 Ir at 2.37 Å, 2 Si at 2.56 Å and 6 Ca (3 at 3.00, 2 at 3.19 and 1 at 3.25 Å)"}, "lowest_mixture_of_other_formulas": [{"formula": "CaIr2Si2", "space_group": "I4/mmm", "share_of_atoms": 0.556, "formation_energy_eV_per_atom": -1.022, "structure_is_by_analogy": true}, {"formula": "CaSi", "space_group": "Cmcm", "share_of_atoms": 0.444, "formation_energy_eV_per_atom": -0.609, "structure_is_from": "the Materials Project"}], "energy_above_that_mixture_meV_per_atom": 68}, "structure": {"cell": {"a": 11.078, "b": 4.142, "c": 8.019, "beta": 106.98}, "sites": [["Ca", "2a", 0, 0, 0], ["Ca", "4i", 0.3933, 0, 0.3068], ["Ir", "4i", 0.307, 0, 0.6424], ["Si", "4i", 0.111, 0, 0.409], ["Si", "4i", 0.2715, 0, 0.9197]], "relaxed_in": "r²SCAN", "before_relaxation": {"source": "a calculated one from the Alexandria database", "space_group": "C2/m", "cell": {"a": 11.066, "b": 4.163, "c": 8.057, "beta": 106.84}, "sites": [["Ca", "2a", 0, 0, 0], ["Ca", "4i", 0.3928, 0, 0.3054], ["Ir", "4i", 0.308, 0, 0.6426], ["Si", "4i", 0.1084, 0, 0.4103], ["Si", "4i", 0.2706, 0, 0.9208]]}}, "notes_on_the_results": {"notes": ["No lower state came from starting with parallel or opposed spins."]}, "run_times": {"relaxation_and_ground_state": ["The learned potential PET-MAD, first guess at the structure, which DFT may not use (9 atoms): 10 s on 4 vCPUs (AMD EPYC).", "r²SCAN single point, 4 runs (9 atoms): from 9 s (240 k-points, light settings) to 16 s (60 k-points, spin-polarised) on 4 vCPUs (AMD EPYC), summing to 44 s.", "r²SCAN single point, 8 runs: from 8 s (18 atoms, 100 k-points, spin-polarised, light settings) to 13 s (18 atoms, 120 k-points, spin-polarised, light settings) on 16 vCPUs (AMD EPYC), summing to 84 s.", "r²SCAN relaxation (9 atoms, 240 k-points, 8 steps): 16 s on 16 vCPUs (AMD EPYC).", "r²SCAN single point with band energies (9 atoms, 240 k-points, bands at 369 k-points): 12 s on 16 vCPUs (AMD EPYC).", "r²SCAN single point with density of states (9 atoms, 128 k-points, 1,024-point k-mesh for the density of states): 11 s on 16 vCPUs (AMD EPYC).", "r²SCAN+SOC single point with density of states (9 atoms, 128 k-points, 1,024-point k-mesh for the density of states): 29 s on 16 vCPUs (AMD EPYC).", "Together these used 44 vCPU-minutes."]}}